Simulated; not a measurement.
{"formula": "C3H10N10O2", "space_group": "P-1", "property": "spin–orbit splittings at the band edges", "method": {"name": "r²SCAN with spin–orbit coupling", "program": "dft", "known_error": "In our tests on 11 semiconductors with no atom heavier than tellurium, r²SCAN's split-off energies were typically 5% under the measured ones (in Carrier and Wei, arXiv:cond-mat/0403409), while its gaps are usually too narrow, and its spin splittings have had only one test against measurement (Sakano et al., arXiv:1205.3005)."}, "notes": ["The bands, and so the gap, were made self-consistent with spin–orbit coupling, with no atom moved.", "The crystal has an inversion, which with time reversal keeps every level twofold, so no band's spins are split.", "Coordinates of k are in the reciprocal axes of the conventional cell.", "The remaining notes are on the crystal's structure and ground state.", "In a crystal of molecules, the gap in r²SCAN+rVV10 was typically 35 to 45% narrower than by G₀W₀ in our tests."], "structure": {"cell": {"a": 3.606, "b": 8.427, "c": 14.058, "alpha": 91.41, "beta": 93.23, "gamma": 96.71}, "sites": [["C", "2i", 0.037, 0.2544, 0.1816], ["C", "2i", 0.3858, 0.3601, 0.6448], ["C", "2i", 0.4077, 0.78, 0.0449], ["H", "2i", 0.1511, 0.2162, 0.4478], ["H", "2i", 0.2305, 0.8035, 0.4932], ["H", "2i", 0.1834, 0.5306, 0.5633], ["H", "2i", 0.1996, 0.8184, 0.0908], ["H", "2i", 0.2659, 0.5779, 0.238], ["H", "2i", 0.2753, 0.1234, 0.609], ["H", "2i", 0.3469, 0.7817, 0.2665], ["H", "2i", 0.3736, 0.1206, 0.9608], ["H", "2i", 0.4725, 0.6021, 0.6634], ["H", "2i", 0.5209, 0.6749, 0.0723], ["O", "2i", 0.1162, 0.9604, 0.2383], ["O", "2i", 0.4357, 0.0615, 0.3672], ["N", "2i", 0.0241, 0.5913, 0.8321], ["N", "2i", 0.0254, 0.2606, 0.5044], ["N", "2i", 0.0954, 0.8402, 0.8936], ["N", "2i", 0.1961, 0.5878, 0.9162], ["N", "2i", 0.2253, 0.2263, 0.2657], ["N", "2i", 0.2345, 0.7355, 0.9511], ["N", "2i", 0.2367, 0.2356, 0.5881], ["N", "2i", 0.2563, 0.0791, 0.2881], ["N", "2i", 0.3436, 0.5083, 0.6217], ["N", "2i", 0.4258, 0.6703, 0.275]], "relaxed_in": "r²SCAN+rVV10", "starting_structure": "a measured one from the Crystallography Open Database"}, "values": {"r²SCAN_gap_without_the_coupling_eV": 3.48, "r²SCAN_gap_with_the_coupling_eV": 3.48, "valence_top_at": "near k = (0.5, −0.06, 0.06)", "conduction_bottom_at": "zone-boundary point k = (0.5, 0, −0.5)", "valence_spin_splitting_meV": 0, "valence_spin_splitting_coefficient_α_eV_Å": 0, "conduction_spin_splitting_meV": 0, "conduction_spin_splitting_coefficient_α_eV_Å": 0}, "ground_state": {"method": "r²SCAN+rVV10", "program": "dft", "energy_above_hull_meV_per_atom": 324, "magnetic_order": "none"}, "notes_on_the_results": {"notes": ["Without the coupling, neither edge is a threefold level that lies clear of the other bands, so no split-off energy is given.", "The remaining notes are on the crystal's structure and ground state.", "Its volume ends 6% smaller than in the measured structure from which it began. The calculation leaves out thermal and zero-point expansion."]}, "run_times": {"this_property": ["r²SCAN single point, 2 runs (50 atoms): 12 s (24 k-points) and 20 s (96 k-points) on 16 vCPUs (Intel Xeon).", "r²SCAN single point with band energies, 2 runs (50 atoms, 24 k-points): 12 s (bands at 14 k-points) and 44 s (bands at 94 k-points) on 16 vCPUs (Intel Xeon).", "r²SCAN+SOC single point with band energies (50 atoms, 24 k-points, with a search for the band edges over many further k-points): 28 s on 16 vCPUs (Intel Xeon).", "Together these used 31 vCPU-minutes."]}}